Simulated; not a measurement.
{"formula": "YRh4ZnIn2", "space_group": "P4/mmm", "property": "Bader charges", "method": {"name": "r²SCAN, with Bader's analysis of the density", "program": "our DFT code", "known_error": "In our tests on over 100 crystals, our DFT code's and VASP's mean charges of an element differed by 0.01 e in the median, and by about 0.3 e at most, in perchlorates, where our DFT code's match a calculation with all the electrons."}, "notes": ["Sites are numbered by element in the order of the structure's list, and are given only where an element's atoms differ by 0.05 e or more.", "A Bader charge is not an oxidation state: in a salt it's usually smaller, and in an alloy it also counts how the atoms share the space.", "Our own script averages the atoms' charges, and gives any maximum of the density on a bond between two like atoms of a non-metal or metalloid to those atoms.", "Electrons between the atoms, as in an electride, count as an atom's unless the density has a maximum there."], "structure": {"cell": {"a": 4.506, "c": 6.458}, "sites": [["Y", "1a", 0, 0, 0], ["Rh", "4i", 0, 0.5, 0.2682], ["Zn", "1d", 0.5, 0.5, 0.5], ["In", "1b", 0, 0, 0.5], ["In", "1c", 0.5, 0.5, 0]], "relaxed_in": "r²SCAN", "starting_structure": "a calculated one from the Open Quantum Materials Database"}, "values": {"mean_charges_e": {"Y": 1.64, "Rh": -0.77, "Zn": 0.43, "In": 0.51}, "charges_of_unlike_sites_e": {"In1": 0.63, "In2": 0.4}, "mean_basin_volumes_Å3": {"Y": 12.9, "Rh": 18.7, "Zn": 11.9, "In": 15.7}}, "ground_state": {"method": "r²SCAN", "program": "our DFT code", "energy_above_hull_meV_per_atom": 0, "magnetic_order": "none"}, "run_times": {"this_property": ["Our DFT code, r²SCAN single point with Bader charges (8 atoms, 640 k-points): 24 s on 4 vCPUs (AMD EPYC)."]}}